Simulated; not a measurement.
{"formula": "ZnInAlO4", "space_group": "Cmcm", "property": "core-level binding energy in X-ray photoemission", "of": {"line": "In 3d5/2"}, "method": {"name": "HSE06 without the valence electrons' spin–orbit coupling, with a core electron taken out of one atom in a supercell of 56 atoms, and the valence electrons relaxed (ΔSCF)", "program": "dft", "known_error": "In our tests without moments, this calculation in HSE06 put 15 measured lines of elements past Ti too low by 0.4 to 2.8 eV, so only differences between one element's crystals should be set against measurements."}, "notes": ["The hole leaves the supercell charged. The DFT code adds 0.64 eV for its periodic images, with the electrons' permittivity of 3.6 to 3.7 that it gives in r²SCAN.", "Counted from the valence band's top, an energy tells as much of that top as of the atom's charge, and a spectrum that is counted from the Fermi level would lie higher.", "The energies are the calculation's own, with no measured line to set their scale. In the supercell, the DFT code's search for a lower state of the electrons was off. Satellites, vibrations and surfaces are left out.", "The remaining notes are on the crystal's structure and ground state.", "The gap of an oxide of Zn, Cd, In or tetravalent Sn in r²SCAN is often half the real one."], "structure": {"cell": {"a": 5.771, "b": 8.797, "c": 6.348}, "sites": [["Zn", "4c", 0, 0.3353, 0.25], ["In", "4a", 0, 0, 0], ["Al", "4c", 0, 0.6494, 0.25], ["O", "8f", 0, 0.2409, 0.5213], ["O", "8g", 0.2355, 0.5143, 0.25]], "relaxed_in": "r²SCAN", "starting_structure": "a calculated one from the Alexandria database"}, "values": {"binding_energy_from_the_valence_band_top_eV": 439.76, "counted_from": "the valence band's top"}, "ground_state": {"method": "r²SCAN", "program": "dft", "energy_above_hull_meV_per_atom": 92, "magnetic_order": "none"}, "notes_on_the_results": {"notes": ["The same calculation in plain r²SCAN gives 442.91 eV. Part of that difference is the core's own, and alike in all of the element's crystals."]}, "run_times": {"this_property": ["HSE06 single point (14 atoms, 32 k-points): 10 s on 16 vCPUs (AMD EPYC).", "r²SCAN DFPT permittivity and Born charges with their ground state (14 atoms, 128 k-points, further k-points of its own for the field's response): 21 s on 16 vCPUs (AMD EPYC).", "pydefect, image-charge correction: 1 s on 4 vCPUs (Intel Xeon).", "HSE06 ΔSCF core-level binding energy from a ground state and a spin-polarised core-hole run (56 atoms, 8 k-points): 12 min on 16 vCPUs (AMD EPYC).", "r²SCAN single point (14 atoms, 32 k-points): 7 s on 4 vCPUs (AMD EPYC).", "r²SCAN ΔSCF core-level binding energy from a ground state and a spin-polarised core-hole run (56 atoms, 8 k-points): 38 s on 16 vCPUs (AMD EPYC).", "Together these used 3.4 vCPU-hours."]}}